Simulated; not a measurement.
{"formula": "Cs2(C6HO4Cl2)2(C6H2O4Cl2)·6H2O", "space_group": "P-1", "property": "spin–orbit splittings at the band edges", "method": {"name": "r²SCAN with spin–orbit coupling", "program": "dft", "known_error": "In our tests on 11 semiconductors with no atom heavier than tellurium, r²SCAN's split-off energies were typically 5% under the measured ones (in Carrier and Wei, arXiv:cond-mat/0403409), while its gaps are usually too narrow, and its spin splittings have had only one test against measurement (Sakano et al., arXiv:1205.3005)."}, "notes": ["The bands, and so the gap, were made self-consistent with spin–orbit coupling, with no atom moved.", "The crystal has an inversion, which with time reversal keeps every level twofold, so no band's spins are split.", "The remaining notes are on the crystal's structure and ground state.", "The gap in r²SCAN+rVV10 is typically 20 to 30% too narrow, by our tests."], "caution": "The crystal's structure or ground state is in some doubt; see the notes after the results.", "structure": {"cell": {"a": 9.255, "b": 9.235, "c": 9.508, "alpha": 93.36, "beta": 97.75, "gamma": 118.62}, "sites": [["Cs", "2i", 0.1714, 0.2627, 0.0512], ["H", "2i", 0.0087, 0.6635, 0.4561], ["H", "2i", 0.0449, 0.9454, 0.6909], ["H", "2i", 0.0872, 0.2168, 0.4182], ["H", "2i", 0.1582, 0.4851, 0.5151], ["H", "2i", 0.1471, 0.0396, 0.4056], ["H", "2i", 0.2337, 0.4019, 0.7056], ["H", "2i", 0.3691, 0.5559, 0.817], ["H", "2i", 0.4326, 0.3664, 0.7957], ["C", "2i", 0.3194, 0.7922, 0.1636], ["C", "2i", 0.3221, 0.9451, 0.1402], ["C", "2i", 0.3356, 0.9847, 0.4688], ["C", "2i", 0.3576, 0.8365, 0.4936], ["C", "2i", 0.3625, 0.9143, 0.8147], ["C", "2i", 0.3676, 0.0679, 0.8008], ["C", "2i", 0.4624, 0.7793, 0.1832], ["C", "2i", 0.475, 0.1387, 0.476], ["C", "2i", 0.4934, 0.1016, 0.1496], ["O", "2i", 0.0756, 0.1268, 0.3479], ["O", "2i", 0.1088, 0.3723, 0.5405], ["O", "2i", 0.1807, 0.9489, 0.4432], ["O", "2i", 0.1953, 0.9576, 0.1131], ["O", "2i", 0.2304, 0.6996, 0.485], ["O", "2i", 0.2439, 0.0895, 0.7766], ["O", "2i", 0.3134, 0.4339, 0.7967], ["O", "2i", 0.4552, 0.6363, 0.1917], ["O", "2i", 0.4926, 0.2318, 0.1247], ["Cl", "2i", 0.1266, 0.6189, 0.1532], ["Cl", "2i", 0.1701, 0.7366, 0.7952], ["Cl", "2i", 0.4564, 0.3124, 0.4527]], "relaxed_in": "r²SCAN+rVV10", "starting_structure": "a measured one from the Crystallography Open Database"}, "values": {"r²SCAN_gap_without_the_coupling_eV": 1.41, "r²SCAN_gap_with_the_coupling_eV": 1.41, "valence_top_at": "Γ", "conduction_bottom_at": "Γ", "valence_spin_splitting_meV": 0, "valence_spin_splitting_coefficient_α_eV_Å": 0, "conduction_spin_splitting_meV": 0, "conduction_spin_splitting_coefficient_α_eV_Å": 0}, "ground_state": {"method": "r²SCAN+rVV10", "program": "dft", "energy_above_hull_meV_per_atom": 219, "magnetic_order": "none"}, "notes_on_the_results": {"notes": ["Without the coupling, neither edge is a threefold level that lies clear of the other bands, so no split-off energy is given.", "The remaining notes are on the crystal's structure and ground state.", "Its volume ends 7% smaller than in the measured structure from which it began.", "The crystal's strongest bonds, judged by their lengths, formed layers before its relaxation, and now form a three-dimensional network."]}, "run_times": {"this_property": ["r²SCAN single point, 2 runs (60 atoms): 10 s (18 k-points) and 25 s (60 k-points) on 16 vCPUs (AMD EPYC).", "r²SCAN single point with band energies, 2 runs (60 atoms, 18 k-points): 18 s (bands at 31 k-points) and 28 s (bands at 76 k-points) on 16 vCPUs (AMD EPYC).", "r²SCAN+SOC single point with band energies (60 atoms, 18 k-points, with a search for the band edges over many further k-points): 65 s on 16 vCPUs (AMD EPYC).", "Together these used 39 vCPU-minutes."]}}